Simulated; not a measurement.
{"formula": "C2H6MnO6S", "space_group": "Fddd", "property": "relaxed structure and formation energy", "method": {"name": "r²SCAN+U+rVV10 (U = 1.7 eV on Mn)", "program": "dft", "known_error": "On molecular and organic crystals with hydrogen in our tests, none with a Hubbard U, it put 14 formation energies 0.1 eV per atom below their measured enthalpies, and made volumes 5% too small, on average. Its competing phases and elements may have used any of our builds. Put on one zero, their energies agreed within 0.13 meV per atom in nine of ten, but about one magnetic run in fifty ended in another state."}, "notes": ["The hull is built from a list of measured and predicted phases of these elements, in the same method. Most of those were relaxed by a learned potential and then loosely by DFT, which in a few left the potential's cell as it was.", "The energies of the metals with a U, and of O₂, F₂ and Cl₂, each have a shift that is fitted to measured formation enthalpies.", "The formation energy leaves out zero-point energy, which matters with so much hydrogen.", "An organic compound can lie far above the hull and still keep, since its bonds change only over high barriers.", "The groups are judged by their atoms' distances, and leave out bonds to metals.", "A label such as H1 counts that element's sites, in the structure's order.", "Our list of phases has no other structure of this formula, so none was compared.", "In our tests on oxides of divalent Mn or Ni, the gap in r²SCAN with a U was mostly too narrow, by up to 1.8 eV.", "r²SCAN+U+rVV10 can choose the wrong magnetic order, or give one to a crystal that really has none."], "structure": {"origin_choice": 2, "cell": {"a": 12.4, "b": 13.264, "c": 13.998}, "sites": [["Mn", "16g", 0.125, 0.125, 0.3071], ["H", "32h", 0.0182, 0.3615, 0.7748], ["H", "32h", 0.0554, 0.0233, 0.5945], ["H", "32h", 0.0784, 0.2769, 0.4367], ["C", "32h", 0.0107, 0.282, 0.7939], ["O", "32h", 0.0468, 0.35, 0.1766], ["O", "32h", 0.0663, 0.0279, 0.1947], ["O", "32h", 0.106, 0.0011, 0.4084], ["S", "16f", 0.125, 0.2862, 0.125]], "relaxed_in": "r²SCAN+U+rVV10 (U = 1.7 eV on Mn)", "before_relaxation": {"source": "a measured one from the Crystallography Open Database", "space_group": "Fddd", "origin_choice": 2, "cell": {"a": 12.453, "b": 13.616, "c": 13.984}, "sites": [["Mn", "16g", 0.125, 0.125, 0.3063], ["H", "32h", 0.0204, 0.3489, 0.7779], ["H", "32h", 0.0474, 0.0217, 0.5926], ["H", "32h", 0.089, 0.266, 0.437], ["C", "32h", 0.0123, 0.2798, 0.794], ["O", "32h", 0.046, 0.3472, 0.1749], ["O", "32h", 0.0684, 0.0274, 0.1956], ["O", "32h", 0.1077, 0.0069, 0.4108], ["S", "16f", 0.125, 0.2853, 0.125]]}}, "values": {"formation_energy_eV_per_atom": -1.048, "energy_above_hull_meV_per_atom": 138, "band_gap_eV": 5.19, "gap_is_direct": false, "least_direct_gap_eV": 5.25, "density_g_per_cm3": 2.46, "volume_Å3_per_atom": 8.99, "magnetic_order": "antiferromagnetic", "kind_of_order_is_decided_in_this_method": true, "net_moment_μB_per_formula_unit": 0.0, "covalent_groups_of_non_metals_per_formula_unit": {"C2H6O2": 1, "SO4": 1}, "dimensions_of_bonding": 3, "is_polar": false, "nearest_neighbours_Å": {"H–O": 0.98, "H–C": 1.09, "O–S": 1.48, "Mn–O": 2.16}, "neighbours": {"Mn": "6 O (2 at 2.16, 2 at 2.17 and 2 at 2.18 Å) [MnO₆ octahedron, angles 81 to 108°]", "H1 and H2": "1 C at 1.09 Å", "H3": "1 O at 0.98 Å, facing 1 O at 1.80 Å (O–H···O 149°)", "C": "2 H at 1.09 Å (109° apart), 1 O at 1.43 Å and 1 C at 1.52 Å (O–C–C 111°)", "O1 and O2": "1 S at 1.48 Å and 1 Mn at 2.16 to 2.17 Å (S–O–Mn 131 to 142°)", "O3": "1 H at 0.98 Å, 1 C at 1.43 Å and 1 Mn at 2.18 Å (C–O–Mn 129°)", "S": "4 O at 1.48 Å"}, "lowest_mixture_of_other_formulas": [{"formula": "H2O", "space_group": "R-3", "share_of_atoms": 0.562, "formation_energy_eV_per_atom": -1.085, "structure_is_from": "the Materials Project"}, {"formula": "MnCO3", "space_group": "R-3c", "share_of_atoms": 0.312, "formation_energy_eV_per_atom": -1.842, "structure_is_from": "the Materials Project"}, {"formula": "C", "share_of_atoms": 0.062}, {"formula": "S", "share_of_atoms": 0.062}], "energy_above_that_mixture_meV_per_atom": 138}, "measured": ["Measured at 291 K: a = 12.453 Å, b = 13.616 Å and c = 13.984 Å (Ge et al., CrystEngComm, 2012; COD 7209022). The relaxed volume is 2.9% smaller. In the measured cell, the relaxed fractional coordinates put every atom but H within 0.09 Å of its measured place, and every H within 0.20 Å. A measured place of H is often rough, above all where it was found with X-rays, which hardly see H and put it too near the atom that it is bonded to.", "Measured: volume 9.26 Å³/atom (291 K, diffraction)."], "notes_on_the_results": {"notes": ["DFT reaches this structure both by itself and after a learned potential has taken the relaxation's first steps. No distortion of lower symmetry was looked for, except any that an order of spins or orbitals brings, so the crystal may be unstable against one.", "Through its 6 O, Mn shares corners with 4 S. Through its 4 O, S shares corners with 4 Mn. That count leaves out C.", "The formation energy is relative to Mn's fitted energy, H₂ molecules, graphite, O₂'s fitted energy and orthorhombic S₈.", "The relaxed crystal is itself among the listed phases, and the Materials Project or the COD lists a sample in its space group.", "Occupations of the d shells' natural orbitals, out of 1 for each spin, with U = 1.7 eV on Mn: Mn, majority 1.00 × 3, 0.99 × 2 and minority 0.08, 0.07, 0.03, 0.02 × 2.", "The band gap is indirect, from a point near k = (0, 0.8, 0) to Γ. The least direct gap lies at a point near k = (0, 0, 0.27). Here k is in the reciprocal axes of the conventional cell."]}, "run_times": {"relaxation_and_ground_state": ["The learned potential PET-OMat, first guess at the structure, which DFT may not use (64 atoms): 12 s on 4 vCPUs (Intel Xeon).", "r²SCAN+U+rVV10 single point, 16 runs (spin-polarised): from 8 s (64 atoms, 16 k-points, light settings) to 61 s (64 atoms, 4×4×4 k-mesh) on 16 vCPUs (AMD EPYC), summing to 5.8 min.", "r²SCAN+U+rVV10 relaxation, 3 runs (64 atoms, 16 k-points, spin-polarised): from 13 s (2 steps) to 40 s (10 steps) on 16 vCPUs (AMD EPYC), summing to 87 s.", "r²SCAN+U+rVV10 single point with band energies, 2 runs (64 atoms, 4×4×4 k-mesh, spin-polarised): 80 s (bands at 18 k-points) and 2.1 min (bands at 51 k-points) on 16 vCPUs (AMD EPYC).", "Together these used 2.9 vCPU-hours."]}}